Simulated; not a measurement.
{"formula": "CrMn6Al5", "space_group": "Cmmm", "property": "Bader charges", "method": {"name": "r²SCAN, with Bader's analysis of the density", "program": "our DFT code", "known_error": "In our tests on over 100 crystals, our DFT code's and VASP's mean charges of an element differed by 0.01 e in the median, and by about 0.3 e at most, in perchlorates, where our DFT code's match a calculation with all the electrons."}, "notes": ["Sites are numbered by element in the order of the structure's list, and are given only where an element's atoms differ by 0.05 e or more.", "A Bader charge is not an oxidation state: in a salt it's usually smaller, and in an alloy it also counts how the atoms share the space.", "Our own script averages the atoms' charges, and gives any maximum of the density on a bond between two like atoms of a non-metal or metalloid to those atoms.", "Electrons between the atoms, as in an electride, count as an atom's unless the density has a maximum there.", "The remaining notes are on the crystal's structure and ground state.", "r²SCAN puts the magnetic metals Cr, Fe and Co too low in energy beside many of their compounds, so one that has been made can seem unstable, most of all where that element is among its competing phases.", "r²SCAN can give a metal moments that are too large, or that the real one lacks, and can choose the wrong order.", "r²SCAN's large moments on Mn made several metals' volumes over 5% too large in our tests."], "structure": {"cell": {"a": 3.903, "b": 11.732, "c": 7.164}, "sites": [["Cr", "2a", 0, 0, 0], ["Mn", "4l", 0, 0.5, 0.2497], ["Mn", "8n", 0, 0.1671, 0.2504], ["Al", "2d", 0, 0, 0.5], ["Al", "4i", 0, 0.3351, 0], ["Al", "4j", 0, 0.3341, 0.5]], "relaxed_in": "r²SCAN", "starting_structure": "a calculated one from the Alexandria database"}, "values": {"mean_charges_e": {"Cr": 0.16, "Mn": -0.49, "Al": 0.56}, "charges_of_unlike_sites_e": {"Mn1": -0.43, "Mn2": -0.52}, "mean_basin_volumes_Å3": {"Cr": 13.3, "Mn": 15.4, "Al": 11.6}}, "ground_state": {"method": "r²SCAN", "program": "our DFT code", "energy_above_hull_meV_per_atom": 17, "magnetic_order": "antiferromagnetic"}, "run_times": {"this_property": ["Our DFT code, r²SCAN single point with Bader charges (24 atoms, 324 k-points, spin-polarised): 66 s on 16 vCPUs (AMD EPYC)."]}}